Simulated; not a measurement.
{"formula": "Rb2TaNiS4", "space_group": "Fddd", "property": "refractive index and optical absorption", "method": {"name": "r²SCAN+rVV10 by independent particles, moved to HSE06's gap, without excitons, local fields, phonons or spin–orbit coupling", "program": "dft", "known_error": "We have no test on magnets, and in our tests on 54 other crystals with direct gaps over 1.2 eV, it missed the refractive index measured below the gap by 3% on average."}, "notes": ["HSE06 can open a false gap in a magnetic chalcogenide, pnictide or intermetallic compound of V, Cr, Fe, Co or Ni that is really a metal, or make a real gap far too wide: in one of our tests three times the measured one.", "The onsets share the error of HSE06's gap. In our tests on 44 magnetic insulators of 3d metals, HSE06 missed the measured gap, mostly an edge of absorption, by 0.7 eV on average, and was usually too wide.", "Coordinates of k are in the reciprocal axes of the conventional cell.", "The remaining notes are on the crystal's structure and ground state.", "r²SCAN's large moments can open a gap in a chalcogenide or pnictide of Fe, Co or Ni that is really a metal, as FeSe is, though a real gap may also be over twice as wide.", "r²SCAN+rVV10 can choose the wrong magnetic order, or give one to a crystal that really has none."], "caution": "Some of these results are doubtful; see the notes after them.", "structure": {"origin_choice": 2, "cell": {"a": 5.55, "b": 13.185, "c": 23.783}, "sites": [["Rb", "16g", 0.125, 0.125, 0.4475], ["Ni", "8a", 0.125, 0.125, 0.125], ["Ta", "8b", 0.125, 0.125, 0.625], ["S", "32h", 0.1252, 0.2788, 0.3204]], "relaxed_in": "r²SCAN+rVV10", "starting_structure": "a calculated one from the Alexandria database"}, "values": {"refractive_index_at_long_wavelengths": 2.06, "electronic_permittivity": 4.24, "refractive_index_at_589_nm": 2.15, "refractive_index_at_589_nm_by_polarisation": {"along a": 2.33, "along b": 2.11, "along c": 2.02}, "birefringence_at_long_wavelengths": 0.251, "birefringence_at_589_nm": 0.31, "abbe_number": null, "onset_of_direct_absorption_at_1_per_μm_eV": 2.56, "onset_above_band_gap_eV": 0.0, "onset_of_direct_absorption_at_10_per_μm_eV": 2.57, "direct_absorption_at_589_nm_per_μm": 0, "efficiency_of_an_ideal_solar_cell_0.5_μm_thick_by_direct_absorption_percent": 7.9}, "ground_state": {"method": "r²SCAN+rVV10", "program": "dft", "energy_above_hull_meV_per_atom": 27, "magnetic_order": "ferromagnetic", "kind_of_order_is_decided_in_this_method": false}, "notes_on_the_results": {"notes": ["Every transition is moved up by 1.87 eV, which makes the least direct gap 2.56 eV, as in HSE06. That is also its band gap.", "The transition across r²SCAN+rVV10's least direct gap, at a point near k = (0.5, 0.29, 0.92), is weak: its Kane energy 2|p|²/m is 0.04 eV, as a mean over polarisations (0.01 along a, 0.11 along b and 0.01 along c). That is summed over the 2 transitions within about 0.03 eV of the lowest. The first transition at that point whose mean Kane energy is 1 eV or more lies 2.64 eV higher. But absorption is strong just above that gap, so the transition across the least direct gap doesn't describe the edge.", "Up to 10 eV, the mean ε₂, smoothed by 0.1 eV, has peaks of 4.9 at 5.2 eV, 4.9 at 6.0 eV and 5.4 at 7.6 eV.", "The mean index rises by 0.3526 from 656 to 486 nm, for an Abbe number of 3.3, which doesn't count, since the crystal absorbs at or near those wavelengths.", "Sunlight (AM1.5G) offers 5.5 mA/cm² above the band gap of 2.56 eV, of which a film 500 nm thick on a mirror, with no reflection at its front, absorbs 3.8. With only the radiative loss of a perfect absorber with that gap, a film's efficiency would be 7.9%. That is as uncertain as the absorption near the edge.", "The shift exceeds the gap that it corrects, so the strength of the absorption near the edge is uncertain. Where that absorption is strong, the index is uncertain too, even at long wavelengths. In a magnet one shift for all transitions is crude, and those within an ion's own shell, which colour many such crystals, are missing.", "The remaining notes are on the crystal's structure and ground state.", "The magnetic order is undecided, since the lowest states are too close to rank with confidence."]}, "run_times": {"this_property": ["HSE06 single point with band energies (16 atoms, 24 k-points, bands at 6 k-points, spin-polarised): 34 s on 16 vCPUs (AMD EPYC).", "r²SCAN+rVV10 single point with independent-particle optics (16 atoms, 120 k-points, 172 bands, k·p interpolation between the k-points, spin-polarised): 3.1 min on 16 vCPUs (Intel Xeon).", "r²SCAN+rVV10 single point with independent-particle optics (16 atoms, 120 k-points, 1 k-point for the optics, 45 empty bands, spin-polarised): 31 s on 16 vCPUs (AMD EPYC).", "Together these used 67 vCPU-minutes."]}}